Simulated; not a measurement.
{"formula": "Bi2Mo3O12", "space_group": "P2_1/c", "property": "the gap and the moments in a hybrid functional", "method": {"name": "a hybrid functional, starting from the crystal as relaxed in r²SCAN", "program": "dft", "settings": {"hybrid": "r2SCANh"}, "run_in": "r²SCANh", "as_run": ["The DFT code calculated the crystal as relaxed in r²SCAN, with no atom moved, in r²SCANh, which has 10% exact exchange at every range, with the rest of exchange and correlation from r²SCAN."], "in_general": "Bands and any moments are made self-consistent in the hybrid from the ground state's magnetic order, with atoms held and without spin–orbit coupling. The less a crystal screens, the more exact exchange it needs. In our tests against 125 nonmagnetic solids' measured gaps, HSE06 was mostly nearer where PBE0 gave under 5 eV, which averaged 0.5 too wide. PBE0 was nearer above. Beyond 6.5 eV both fell short. The DFT code gives the levels and the moments, and our own scripts find the band edges among them.", "caveats": ["Spin–orbit coupling, which is left out, may narrow this gap. In our tests on 266 insulators with bismuth, pooled over methods from PBE and r²SCAN to hybrids and G₀W₀, it took 0.45 eV off the gap in the median, and up to 1.7."]}, "notes": ["The DFT code calculated the crystal as relaxed in r²SCAN, with no atom moved, in r²SCANh, which has 10% exact exchange at every range, with the rest of exchange and correlation from r²SCAN."], "structure": {"cell": {"a": 7.709, "b": 11.463, "c": 11.951, "beta": 114.61}, "sites": [["Bi", "4e", 0.09, 0.1294, 0.4181], ["Bi", "4e", 0.2634, 0.6329, 0.7562], ["Mo", "4e", 0.0435, 0.6139, 0.4191], ["Mo", "4e", 0.2601, 0.1321, 0.8006], ["Mo", "4e", 0.4241, 0.6501, 0.1073], ["O", "4e", 0.0444, 0.2087, 0.8007], ["O", "4e", 0.0606, 0.0542, 0.2394], ["O", "4e", 0.1276, 0.2108, 0.0783], ["O", "4e", 0.1345, 0.5493, 0.5777], ["O", "4e", 0.1564, 0.0584, 0.6603], ["O", "4e", 0.2219, 0.6962, 0.1489], ["O", "4e", 0.2319, 0.7043, 0.4328], ["O", "4e", 0.2962, 0.5606, 0.9791], ["O", "4e", 0.3035, 0.0289, 0.9111], ["O", "4e", 0.3754, 0.2069, 0.4284], ["O", "4e", 0.4568, 0.0503, 0.2799], ["O", "4e", 0.4881, 0.185, 0.7973]], "relaxed_in": "r²SCAN", "starting_structure": "a calculated one from the Materials Project"}, "values": {"band_gap_by_r²SCANh_in_eV": 3.58}, "notes_on_the_results": {"notes": ["Band gap (r²SCANh): 3.58 eV, indirect, from a point near k = (0.17, 0, 0.33) to a point near k = (0.03, 0, 0.11). At their nearest, the two edges' k-points lie 0.21 Å⁻¹ apart. The least direct gap is 3.61 eV, at a point near k = (0.12, 0.06, 0.3). Spin–orbit coupling, which is left out, may narrow this gap. In our tests on 266 insulators with bismuth, pooled over methods from PBE and r²SCAN to hybrids and G₀W₀, it took 0.45 eV off the gap in the median, and up to 1.7. r²SCAN's own gap is 2.90 eV, and its least direct gap is 2.94 eV. Here k is in the reciprocal axes of the conventional cell."]}, "run_times": {"this_calculation": ["r²SCANh single point with band energies (68 atoms, 6 k-points, bands at 9 k-points): 3.6 min on 32 vCPUs (Intel Xeon)."]}}